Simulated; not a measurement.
{"formula": "CsPr(SeO4)2", "space_group": "P-3", "property": "band gap", "method": {"name": "HSE06, without phonons or spin–orbit coupling", "program": "our DFT code"}, "notes": ["Real 4f levels can lie within the gap, and absorb light below it.", "The remaining notes are on the crystal's structure and ground state.", "Pr is calculated as trivalent, with its 4f electrons held in the core, so their moment and levels are left out. Its PAW file is pslibrary's, regenerated with an added f projector that was set by agreement with VASP.", "Pr's filled 4f level can really lie above the anions' bands, and narrow the gap greatly. Pr₂O₃'s measured optical gap is 3.9 eV (quoted by Boust et al., arXiv:2110.00400), while in our test HSE06 gave 5.3 with Pr's 4f shell frozen."], "values": {"band_gap_eV": 6.18, "gap_type": "direct", "valence_top_at": "Γ", "conduction_bottom_at": "Γ", "least_direct_gap_eV": 6.18}, "structure": {"cell": {"a": 5.587, "c": 9.031}, "sites": [["Cs", "1a", 0, 0, 0], ["Pr", "1b", 0, 0, 0.5], ["Se", "2d", "1/3", "2/3", 0.2704], ["O", "2d", "1/3", "2/3", 0.0916], ["O", "6g", 0.0878, 0.3675, 0.3358]], "relaxed_in": "r²SCAN", "starting_structure": "a calculated one from the Alexandria database"}, "ground_state": {"method": "r²SCAN", "program": "our DFT code", "energy_above_hull_meV_per_atom": 49, "band_gap_eV": 4.94, "magnetic_order_without_4f_moments": "none"}, "notes_on_the_results": {"notes": ["The remaining notes are on the crystal's structure and ground state.", "The crystal lies 49 meV per atom above another structure of this formula, one built by analogy with a form of RbPrSe₂O₈, in space group P2_1/c."], "on_the_method": {"known_error": "In our tests on 19 crystals other than halides to which it gave over 6 eV, HSE06 missed the measured gap, mostly an edge of absorption, by 0.65 eV on average, and was usually too narrow."}}, "run_times": {"this_property": ["Our DFT code, HSE06 single point (12 atoms, 32 k-points): 37 s on 16 vCPUs (AMD EPYC)."]}}